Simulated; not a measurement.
{"formula": "Ag2MgMnO4", "space_group": "P2/m", "property": "band gap and magnetic moments under pressure", "method": {"name": "r²SCAN+U (U = 1.7 eV on Mn), from cells of slightly less and more volume with the shape and atoms relaxed, at 0 K", "program": "dft", "known_error": "In our tests of r²SCAN on nine mostly stiff crystals without moments, the gap's dE/d ln V was on average 1.0 eV from the measured one and its dE/dP 7 meV per GPa, though a soft crystal's error per GPa can be many times that, and those tests say nothing of a magnet's slopes."}, "notes": ["The remaining notes are on the crystal's structure and ground state.", "In our tests on oxides, the gap in r²SCAN with a U missed measured ones by 0.5 eV on average, and was about as often too wide as too narrow.", "r²SCAN+U can choose the wrong magnetic order, or give one to a crystal that really has none."], "structure": {"cell": {"a": 5.199, "b": 2.969, "c": 6.406, "beta": 106.51}, "sites": [["Ag", "1a", 0, 0, 0], ["Ag", "1e", 0.5, 0.5, 0], ["Mg", "1f", 0, 0.5, 0.5], ["Mn", "1g", 0.5, 0, 0.5], ["O", "2m", 0.1333, 0, 0.338], ["O", "2n", 0.4085, 0.5, 0.661]], "relaxed_in": "r²SCAN+U (U = 1.7 eV on Mn)", "starting_structure": "a calculated one, made by putting other elements into a structure from the Materials Project or the Crystallography Open Database and relaxing it with the learned potential PET-OMat"}, "values": {"gap_slope_with_pressure_meV_per_GPa": 9.6, "gap_slope_with_log_volume_eV": -1.31, "least_direct_gap_slope_with_log_volume_eV": -2.53, "log_moment_slope_with_log_volume": 0.61, "hydrostatic_bulk_modulus_GPa": 136}, "ground_state": {"method": "r²SCAN+U", "program": "dft", "energy_above_hull_meV_per_atom": 0, "band_gap_eV": 0.84, "magnetic_order": "antiferromagnetic"}, "notes_on_the_results": {"notes": ["With 2% less and more volume (steps of 0.02 in ln V), and the shape and atoms relaxed, in the same magnetic order, the pressure changes by +2.85 and −2.60 GPa, which is a bulk modulus of 136 GPa. Each 1% of volume changes a by 0.44%, b by 0.40% and c by 0.16%, and the angles too.", "The r²SCAN+U gap changes by +25 meV when squeezed and by −28 meV when stretched, so dE/d ln V is −1.31 eV and dE/dP is 9.6 meV per GPa.", "The least direct gap changes by +50 meV when squeezed and by −51 meV when stretched, so its dE/d ln V is −2.53 eV and its dE/dP is 18.5 meV per GPa.", "The integral of the spin density's size, which is 0.44 μB per atom, changes by −1.19% when squeezed and by +1.27% when stretched, so d ln m/d ln V is 0.61."]}, "run_times": {"this_property": ["r²SCAN+U relaxation in a fixed cell, 7 runs (16 atoms, 192 k-points, spin-polarised): from 21 s (2 steps) to 59 s (3 steps) on 16 vCPUs (AMD EPYC), summing to 4.1 min.", "r²SCAN+U single point with band energies, 3 runs (16 atoms, 192 k-points, spin-polarised): from 21 s to 30 s (both of those: bands at 55 k-points) on 16 vCPUs (AMD EPYC), summing to 74 s.", "Together these used 85 vCPU-minutes."]}}